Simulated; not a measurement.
{"formula": "Mn5Ge", "space_group": "Cmmm", "property": "surface energy and work function", "of": {"face": "(1 1 0)", "terminations": ["Mn, with Mn at 0.60 Å, Mn at 1.22 Å and Ge at 1.80 Å beneath it as cut", "Mn, with Mn at 0.61 Å and Ge at 1.25 Å beneath it as cut"]}, "method": {"name": "r²SCAN on a slab", "program": "dft", "known_error": "In our r²SCAN tests on four faces of Fe and Ni, work functions were 0.25 to 1.0 eV too low, and Fe's mean surface energy matched measurement; other magnets' are untested."}, "notes": ["The slab was started in the crystal's magnetic order, and no other was tried at the face.", "The surface stress is rough: in our test on one face of a metal, it went from 0.8 to 1.9 N/m with the mesh and the thickness.", "The moments are sizes, for each element's outermost atoms, however deep those lie. Each is within a sphere whose radius is about 0.4 of its atom's shortest bond, so a change in that bond at the face changes the value by that alone.", "The cut breaks 44.0 Mn–Mn (2.66 to 2.75 Å) and 17.6 Mn–Ge (2.64 to 2.75 Å) bonds per nm², for the two new faces together.", "The slab's two sides differ, so its energy and stress are their means, and any pair of numbers is in the order of the terminations.", "The slab is bare and stoichiometric. A learned potential (PET-OMat) chose its cut and starting positions, from which r²SCAN relaxed it, with its middle held. A reconstruction may have been missed, and no other thickness was tried.", "The remaining notes are on the crystal's structure and ground state.", "r²SCAN can give a metal moments that are too large, or that the real one lacks, and can choose the wrong order.", "r²SCAN's large moments on Mn made several metals' volumes over 5% too large in our tests."], "caution": "The crystal's structure or ground state is in some doubt; see the notes after the results.", "values": {"mean_surface_energy_J_per_m2": 1.72, "work_function_eV": [3.87, 3.62], "mean_tensile_surface_stress_averaged_over_directions_N_per_m": 0.4, "outer_atoms_move_out_from_slab_middle_A": [{"Mn": -0.02}, {"Mn": 0.06}], "moment_within_spheres_of_topmost_atoms_μB": [{"Mn": 4.08}, {"Mn": 4.25}], "their_moment_within_spheres_in_the_crystal_μB": [{"Mn": 3.34}, {"Mn": 3.29}]}, "structure": {"cell": {"a": 3.9, "b": 11.036, "c": 3.883}, "sites": [["Mn", "2a", 0, 0, 0], ["Mn", "4i", 0, 0.3343, 0], ["Mn", "4j", 0, 0.1675, 0.5], ["Ge", "2c", 0.5, 0, 0.5]], "relaxed_in": "r²SCAN", "starting_structure": "a calculated one from the Alexandria database", "slab": {"atoms": 18, "thickness_A": 11.0, "surface_cell": {"a": 3.88, "b": 5.85, "gamma": 90.0}}}, "ground_state": {"method": "r²SCAN", "program": "dft", "energy_above_hull_meV_per_atom": 23, "magnetic_order": "ferrimagnetic", "kind_of_order_is_decided_in_this_method": false}, "notes_on_the_results": {"notes": ["Another cut of this face gives 1.7 J/m², as the mean of its two sides.", "The remaining notes are on the crystal's structure and ground state.", "The magnetic order is undecided, since the runs disagree on how the lowest states rank.", "In its magnetic order, a distortion shifts atoms by up to 0.08 Å, which is averaged out in the structure that is given."]}, "run_times": {"this_property": ["The learned potential PET-OMat, first guess at the structure, which DFT may not use (6 atoms): 9 s on 4 vCPUs (Intel Xeon).", "The learned potential PET-OMat, screening and relaxations of candidate slabs, 3 runs (at most 96 atoms): from 32 s (1 face) to 4.1 min (13 faces) on 16 vCPUs, summing to 5.4 min.", "r²SCAN relaxation in a fixed cell (12 atoms, 100 k-points, spin-polarised, cell with vacuum, 5 steps): 41 s on 16 vCPUs (AMD EPYC).", "r²SCAN single point, 2 runs (spin-polarised): 2.0 min (12 atoms, 196 k-points, cell with vacuum) and 2.3 min (6 atoms, 2,352 k-points) on 4 vCPUs (Intel Xeon 6975P-C).", "r²SCAN single point, 5 runs (spin-polarised): from 43 s (6 atoms, 3,332 k-points) to 63 s (18 atoms, 140 k-points, cell with vacuum) on 16 vCPUs (AMD EPYC), summing to 4.6 min.", "r²SCAN relaxation in a fixed cell, 3 runs (18 atoms, spin-polarised, cell with vacuum): from 56 s (70 k-points, 6 steps) to 91 s (70 k-points, 7 steps) on 16 vCPUs (AMD EPYC), summing to 3.6 min.", "Together these used 4.1 vCPU-hours.", "These runs were for 4 cuts of its faces together."]}}